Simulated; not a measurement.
{"formula": "FeSb3(PO4)4", "space_group": "Pm", "property": "band gap and magnetic moments under pressure", "method": {"name": "r²SCAN+U (U = 2.5 eV on Fe), from cells of slightly less and more volume with the shape and atoms relaxed, at 0 K", "program": "dft", "known_error": "In our tests of r²SCAN on nine mostly stiff crystals without moments, the gap's dE/d ln V was on average 1.0 eV from the measured one and its dE/dP 7 meV per GPa, though a soft crystal's error per GPa can be many times that, and those tests say nothing of a magnet's slopes."}, "notes": ["The slopes leave out spin–orbit coupling, which can change them.", "The remaining notes are on the crystal's structure and ground state.", "In our tests on oxides, the gap in r²SCAN with a U missed measured ones by 0.5 eV on average, and was about as often too wide as too narrow.", "r²SCAN+U can choose the wrong magnetic order, or give one to a crystal that really has none."], "caution": "Some of these results are doubtful; see the notes after them.", "structure": {"cell": {"a": 4.979, "b": 6.547, "c": 9.931, "beta": 96.97}, "sites": [["Fe", "1a", 0.0132, 0, -0.0032], ["Sb", "1a", 0.0824, 0, 0.4424], ["Sb", "1b", 0.5879, 0.5, 0.1082], ["Sb", "1b", 0.6787, 0.5, 0.5931], ["P", "1a", 0.6054, 0, 0.1762], ["P", "1a", 0.6871, 0, 0.6853], ["P", "1b", 0.0245, 0.5, 0.8977], ["P", "1b", 0.0808, 0.5, 0.3726], ["O", "1a", 0.2979, 0, 0.1532], ["O", "1a", 0.6961, 0, 0.3295], ["O", "1a", 0.7706, 0, 0.8386], ["O", "1a", 0.9589, 0, 0.6219], ["O", "1b", 0.0159, 0.5, 0.742], ["O", "1b", 0.3848, 0.5, 0.3816], ["O", "1b", 0.7226, 0.5, 0.9277], ["O", "1b", 0.9664, 0.5, 0.2231], ["O", "2c", 0.163, 0.3041, 0.9584], ["O", "2c", 0.5227, 0.1895, 0.6388], ["O", "2c", 0.7339, 0.1785, 0.1039], ["O", "2c", 0.9657, 0.3198, 0.452]], "relaxed_in": "r²SCAN+U (U = 2.5 eV on Fe)", "starting_structure": "a calculated one from the Alexandria database"}, "values": {"gap_slope_with_pressure_meV_per_GPa": null, "gap_slope_with_log_volume_eV": null, "least_direct_gap_slope_with_log_volume_eV": null, "log_moment_slope_with_log_volume": 0.01, "hydrostatic_bulk_modulus_GPa": 36.6}, "ground_state": {"method": "r²SCAN+U", "program": "dft", "energy_above_hull_meV_per_atom": 73, "band_gap_eV": 1.05, "band_gap_with_spin_orbit_eV": 1.04, "magnetic_order": "antiferromagnetic"}, "notes_on_the_results": {"notes": ["With 2% less and more volume (steps of 0.02 in ln V), and the shape and atoms relaxed, in the same magnetic order, the pressure changes by +0.77 and −0.69 GPa, which is a bulk modulus of 36.6 GPa. Each 1% of volume changes a by 0.60%, b by 0.09% and c by 0.36%, and the angles too.", "The r²SCAN+U gap changes by −76 meV when squeezed and by +65 meV when stretched. Those make no single slope. The squeezed side alone gives a dE/d ln V of 3.82 eV and the stretched side 3.23, and neither counts as a result.", "The least direct gap changes by −75 meV when squeezed and by +64 meV when stretched. Those make no single slope. The squeezed side alone gives a dE/d ln V of 3.77 eV and the stretched side 3.22, and neither counts as a result.", "The integral of the spin density's size, which is 0.21 μB per atom, changes by −0.03% when squeezed and by +0.03% when stretched, so d ln m/d ln V is 0.01.", "A small strain leads to a lower energy, so the structure may be unstable, and these results are for it with its symmetry kept."]}, "run_times": {"this_property": ["r²SCAN+U relaxation in a fixed cell, 9 runs (48 atoms, 63 k-points, spin-polarised): from 96 s (4 steps) to 2.8 min (8 steps) on 16 vCPUs (AMD EPYC), summing to 21 min.", "r²SCAN+U single point with band energies, 3 runs (48 atoms, 63 k-points, spin-polarised): from 82 s (bands at 30 k-points) to 96 s (bands at 36 k-points) on 16 vCPUs (AMD EPYC), summing to 4.5 min.", "Together these used 6.8 vCPU-hours."]}}